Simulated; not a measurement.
{"formula": "Ti4Ta2C3Sb3", "space_group": "C2/c", "property": "orbital make-up of the electronic states", "method": {"name": "r²SCAN, with Löwdin's projections of the states", "program": "our DFT code", "known_error": "In our tests on 61 crystals, our DFT code and VASP agreed within 0.05 eV on a centre and 1 point on a share nine times in ten, but another choice of orbitals often changes a share by 10 to 60% of itself, and typically moves a centre by 0.1 eV, or by 0.3 for an early metal's d and 0.7 for a metal's p."}, "notes": ["Our DFT code projects the states on free atoms' orbitals, made orthogonal by Löwdin's method, and our own script averages over energy, so counts and shares are approximate.", "A shell's centre is the mean energy of the middle 80% of its filled states, over all its element's atoms, and its marks are the means around their 10% and 90% points. Its count includes its share of the bonds, so a formally empty shell has one too.", "Energies are from the Fermi level, and states are counted down to −17 eV. A shell may have gaps between its marks, so its centre is a mean and needn't be a level. Weight in a distant band can pull a mark far out, and the centre too.", "Densities of states are of both spins, and are converged to about 5%, except beside narrow peaks and in dips. Those at the Fermi level are averaged over about 0.1 eV, so beside a steep edge they take in its tail.", "The rest of the states lies in shells that aren't named, such as most elements' outer s, or in no orbital, as between the atoms. Most metals' empty p shells aren't projected on, so their neighbours' counts and shares take in part of that weight.", "These states are calculated without spin–orbit coupling, which would split Sb 5p and Ta 5d."], "values": {"filled_shells": {"Ti 3d": {"electrons_per_atom": 2.9, "centre_eV": -2.52, "lower_mark_eV": -6.9, "upper_mark_eV": -0.3}, "Ta 5d": {"electrons_per_atom": 4.0, "centre_eV": null, "lower_mark_eV": null, "upper_mark_eV": -0.6}, "C 2p": {"electrons_per_atom": 3.4, "centre_eV": -4.01, "lower_mark_eV": -5.7, "upper_mark_eV": -2.7}, "Sb 5s": {"electrons_per_atom": 1.6, "centre_eV": -10.08, "lower_mark_eV": -12.3, "upper_mark_eV": -5.6}, "Sb 5p": {"electrons_per_atom": 3.5, "centre_eV": -3.79, "lower_mark_eV": null, "upper_mark_eV": -0.9}}, "states_at_the_fermi_level_per_eV_per_atom": 0.5, "mean_states_per_eV_per_atom_in_ranges_from_the_fermi_level": {"−1.5 to 0 eV": 0.44, "−0.3 to 0 eV": 0.6, "0 to 0.3 eV": 0.4, "0 to 1.5 eV": 0.56}, "shares_at_the_fermi_level_percent": {"Ti 3d": 58, "Ta 5d": 18, "Sb 5p": 17, "C 2p": 4, "Sb 5s": 1, "the rest": 3}, "states_at_the_fermi_level_per_eV_per_atom_of_its_element": {"Ti 3d": 0.87, "Ta 5d": 0.53, "C 2p": 0.077, "Sb 5s": 0.019, "Sb 5p": 0.34}}, "structure": {"cell": {"a": 9.91, "b": 5.724, "c": 13.292, "beta": 104.4}, "sites": [["Ti", "8f", 0.1111, 0.0792, 0.0836], ["Ti", "8f", 0.2201, 0.0856, 0.4165], ["Ta", "8f", 0.0578, 0.4148, 0.9178], ["C", "4c", 0.25, 0.25, 0], ["C", "8f", 0.084, 0.2483, 0.5], ["Sb", "4e", 0, 0.9216, 0.25], ["Sb", "8f", 0.169, 0.4144, 0.2497]], "relaxed_in": "r²SCAN", "starting_structure": "a calculated one from the Open Quantum Materials Database"}, "ground_state": {"method": "r²SCAN", "program": "our DFT code", "energy_above_hull_meV_per_atom": 62, "magnetic_order": "none"}, "notes_on_the_results": {"notes": ["Part of Ta 5d lies far down, among the s bands, which pull its lower mark down to −8.7 eV, and can pull its centre too, which comes out at −3.42 eV, so neither is given as a value.", "Part of Sb 5p lies far down, among the s bands, which pull its lower mark down to −7.3 eV, so that isn't given as a value.", "Within 1.5 eV of the Fermi level the density of states, per eV and atom and averaged over about 0.1 eV, is highest (0.83) at +1.00 eV. Within 1.5 eV of the Fermi level it is lowest (0.27) at −1.45 eV."]}, "run_times": {"this_property": ["Our DFT code, r²SCAN single point with density of states (24 atoms, 8×8×8 k-mesh, 14×14×14 k-mesh for the density of states): 6.7 min on 16 vCPUs (Intel Xeon)."]}}